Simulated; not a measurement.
{"formula": "K2BaTa2O7", "space_group": "I4/mmm", "property": "effective masses", "method": {"name": "r²SCAN without spin–orbit coupling or phonons, as the bare bands' conductivity masses, averaged over each edge's carriers at 300 K", "program": "The DFT code and BoltzTraP2 26.3.1", "known_error": "We have no test on bands as narrow as its holes', whose masses depend strongly on the functional, and whose real carriers often hop as small polarons, while in our tests the electrons' masses of 12 semiconductors were 8% off HSE06's."}, "notes": ["A carrier's mass is the harmonic mean over directions.", "The distance to the next band is the least at one k-point, among the states within 0.1 eV of the edge.", "Values are capped at 50 mₑ. A heavier mass is only rough, and the interpolation's noise can make it far too light.", "Coordinates of k are in the reciprocal axes of the conventional cell.", "The remaining notes are on the crystal's structure and ground state.", "The gap in r²SCAN is typically 20 to 30% too narrow, by our tests."], "structure": {"cell": {"a": 4.011, "c": 21.963}, "sites": [["K", "4e", 0, 0, 0.1932], ["Ba", "2a", 0, 0, 0], ["Ta", "4e", 0, 0, 0.401], ["O", "2b", 0, 0, 0.5], ["O", "4e", 0, 0, 0.3171], ["O", "8g", 0, 0.5, 0.0916]], "relaxed_in": "r²SCAN", "starting_structure": "a calculated one, made by putting other elements into a structure from the Materials Project or the Crystallography Open Database and relaxing it with the learned potential PET-OMat"}, "values": {"electron_mass_mₑ": 0.48, "electron_masses_by_direction_mₑ": {"in the ab plane": 0.32, "along c": "over 50"}, "electron_density_of_states_mass_mₑ": 1.2, "effective_density_of_conduction_states_at_300_K_per_cm3": 3.2e+19, "conduction_bottom_at": "Γ", "distance_to_the_next_conduction_band_eV": 0.07, "hole_mass_mₑ": 3.7, "hole_masses_by_direction_mₑ": {"in the ab plane": 2.6, "along c": 42}, "hole_density_of_states_mass_mₑ": 5.5, "effective_density_of_valence_states_at_300_K_per_cm3": 3.2e+20, "valence_top_at": "zone-boundary point k = (0.5, 0.5, 0)", "distance_to_the_next_valence_band_eV": 0.0}, "ground_state": {"method": "r²SCAN", "program": "dft", "energy_above_hull_meV_per_atom": 0, "magnetic_order": "none"}, "notes_on_the_results": {"notes": ["Electrons, whose edge lies at Γ: 0.32 mₑ in the ab plane and 9700 along c, with a harmonic mean of 0.48. Their density-of-states mass, with all bands and valleys, is 1.17 mₑ. At the edge's own wavevector, the next band lies 0.08 eV higher. Among the states within 0.1 eV of the edge, that vertical distance falls to about 0.07 eV."]}, "run_times": {"this_property": ["r²SCAN single point with band energies, 2 runs (12 atoms, 64 k-points): 7 s (bands at 1 k-point) and 12 s (bands at 40 k-points) on 4 vCPUs.", "r²SCAN single point with band energies, 5 runs (12 atoms, 64 k-points): from 7 s (bands at 171 k-points) to 14 s (bands at 320 k-points) on 16 vCPUs (AMD EPYC), summing to 49 s.", "BoltzTraP2, band interpolation and Boltzmann transport (12 atoms, 6 bands, 503 irreducible k-points): 17 s on 4 vCPUs (AMD EPYC).", "Together these used 15 vCPU-minutes."]}}